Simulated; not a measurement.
{"formula": "AgBS2", "space_group": "R3c", "property": "shifts of the vibrations at Γ with pressure", "method": {"name": "harmonic modes at Γ, from force constants by perturbation theory in r²SCAN, in cells with 2% less and more volume, with the shape and atoms relaxed", "program": "The DFT code, with our own scripts for the modes and their slopes", "known_error": "In our tests on 14 insulators without moments, half of 62 measured slopes, all under 10 cm⁻¹ per GPa, were met within 0.4, and nine in ten within 1.1."}, "notes": ["A Grüneisen parameter is −d ln ν/d ln V, and a slope is that times the frequency over the bulk modulus, both at zero pressure and 0 K.", "Under 50 cm⁻¹ neither a Grüneisen parameter nor a slope counts as a value, since a small error in the forces can change them much.", "In our tests, two codes' Grüneisen parameters differed by up to 0.15 for lines above 170 cm⁻¹, and mostly by up to 0.4 for those from 90 to 150, and none under 90 was compared. For a line near 90 cm⁻¹ that pressure softens fast, they were −5.9 and −4.4.", "Polar modes are taken at their transverse frequencies.", "The remaining notes are on the crystal's structure and ground state.", "r²SCAN puts Cu's and Ag's filled d levels too high, so such a compound's gap is typically 0.6 to 1.1 eV too narrow, and can close."], "caution": "The crystal's structure or ground state is in some doubt; see the notes after the results.", "values": {"highest_mode_slope_cm-1_per_GPa": 6.9, "highest_mode_gruneisen_parameter": 0.2, "least_gruneisen_parameter_of_modes_from_50_cm-1": -0.61, "modes": [{"frequency_cm-1": 28, "symmetry": "A2", "allowed_in": "neither Raman nor infrared", "gruneisen_parameter": null, "slope_cm-1_per_GPa": null, "kinetic_energy_and_motion": "Ag 93%"}, {"frequency_cm-1": 31, "symmetry": "E", "allowed_in": "Raman and infrared", "gruneisen_parameter": null, "slope_cm-1_per_GPa": null, "kinetic_energy_and_motion": "Ag 82%, S 17%"}, {"frequency_cm-1": 37, "symmetry": "A1", "allowed_in": "Raman and infrared", "gruneisen_parameter": null, "slope_cm-1_per_GPa": null, "kinetic_energy_and_motion": "Ag 89%"}, {"frequency_cm-1": 39, "symmetry": "E", "allowed_in": "Raman and infrared", "gruneisen_parameter": null, "slope_cm-1_per_GPa": null, "kinetic_energy_and_motion": "Ag 89%"}, {"frequency_cm-1": 41, "symmetry": "E", "allowed_in": "Raman and infrared", "gruneisen_parameter": null, "slope_cm-1_per_GPa": null, "kinetic_energy_and_motion": "Ag 90%"}, {"frequency_cm-1": 47, "symmetry": "A2", "allowed_in": "neither Raman nor infrared", "gruneisen_parameter": null, "slope_cm-1_per_GPa": null, "kinetic_energy_and_motion": "Ag 92%"}, {"frequency_cm-1": 52, "symmetry": "A1", "allowed_in": "Raman and infrared", "gruneisen_parameter": 1.1, "slope_cm-1_per_GPa": 2.0, "kinetic_energy_and_motion": "Ag 86%"}, {"frequency_cm-1": 53, "symmetry": "E", "allowed_in": "Raman and infrared", "gruneisen_parameter": 0.2, "slope_cm-1_per_GPa": 0.5, "kinetic_energy_and_motion": "Ag 73%, S 23%"}, {"frequency_cm-1": 65, "symmetry": "E", "allowed_in": "Raman and infrared", "gruneisen_parameter": 2.6, "slope_cm-1_per_GPa": 6.3, "kinetic_energy_and_motion": "S 88%; bends B₃S₆ groups"}, {"frequency_cm-1": 66, "symmetry": "A1", "allowed_in": "Raman and infrared", "gruneisen_parameter": 1.2, "slope_cm-1_per_GPa": 3.0, "kinetic_energy_and_motion": "S 65%, Ag 26%"}, {"frequency_cm-1": 91, "symmetry": "E", "allowed_in": "Raman and infrared", "gruneisen_parameter": 1.6, "slope_cm-1_per_GPa": 5.4, "kinetic_energy_and_motion": "Ag 71%, S 26%"}, {"frequency_cm-1": 105, "symmetry": "A2", "allowed_in": "neither Raman nor infrared", "gruneisen_parameter": 3.2, "slope_cm-1_per_GPa": 12.5, "kinetic_energy_and_motion": "S 47%, Ag 45%"}, {"frequency_cm-1": 107, "symmetry": "E", "allowed_in": "Raman and infrared", "gruneisen_parameter": 3.2, "slope_cm-1_per_GPa": 12.6, "kinetic_energy_and_motion": "S 90%; bends B₃S₆ groups"}, {"frequency_cm-1": 110, "symmetry": "E", "allowed_in": "Raman and infrared", "gruneisen_parameter": 0.9, "slope_cm-1_per_GPa": 3.6, "kinetic_energy_and_motion": "S 66%, Ag 22%; shifts B₃S₆ groups"}, {"frequency_cm-1": 120, "symmetry": "E", "allowed_in": "Raman and infrared", "gruneisen_parameter": 2.0, "slope_cm-1_per_GPa": 8.8, "kinetic_energy_and_motion": "Ag 60%, S 35%"}, {"frequency_cm-1": 120, "symmetry": "A2", "allowed_in": "neither Raman nor infrared", "gruneisen_parameter": 2.7, "slope_cm-1_per_GPa": 11.9, "kinetic_energy_and_motion": "Ag 53%, S 42%"}, {"frequency_cm-1": 161, "symmetry": "A1", "allowed_in": "Raman and infrared", "gruneisen_parameter": 1.3, "slope_cm-1_per_GPa": 7.5, "kinetic_energy_and_motion": "S 78%, Ag 16%; stretches Ag–S"}, {"frequency_cm-1": 164, "symmetry": "A2", "allowed_in": "neither Raman nor infrared", "gruneisen_parameter": 1.4, "slope_cm-1_per_GPa": 8.7, "kinetic_energy_and_motion": "S 78%; turns B₃S₆ groups"}, {"frequency_cm-1": 196, "symmetry": "E", "allowed_in": "Raman and infrared", "gruneisen_parameter": 0.83, "slope_cm-1_per_GPa": 6.0, "kinetic_energy_and_motion": "S 77%, Ag 18%; turns B₃S₆ groups"}, {"frequency_cm-1": 199, "symmetry": "A1", "allowed_in": "Raman and infrared", "gruneisen_parameter": 1.45, "slope_cm-1_per_GPa": 10.7, "kinetic_energy_and_motion": "S 71%, Ag 22%; stretches Ag–S"}, {"frequency_cm-1": 206, "symmetry": "A2", "allowed_in": "neither Raman nor infrared", "gruneisen_parameter": 0.45, "slope_cm-1_per_GPa": 3.4, "kinetic_energy_and_motion": "S 91%; bends B₃S₆ groups"}, {"frequency_cm-1": 207, "symmetry": "E", "allowed_in": "Raman and infrared", "gruneisen_parameter": 0.62, "slope_cm-1_per_GPa": 4.7, "kinetic_energy_and_motion": "S 87%; turns B₃S₆ groups"}, {"frequency_cm-1": 238, "symmetry": "E", "allowed_in": "Raman and infrared", "gruneisen_parameter": 0.06, "slope_cm-1_per_GPa": 0.6, "kinetic_energy_and_motion": "S 88%; bends B₃S₆ groups"}, {"frequency_cm-1": 241, "symmetry": "E", "allowed_in": "Raman and infrared", "gruneisen_parameter": 0.25, "slope_cm-1_per_GPa": 2.3, "kinetic_energy_and_motion": "S 87%; bends B₃S₆ groups"}, {"frequency_cm-1": 283, "symmetry": "E", "allowed_in": "Raman and infrared", "gruneisen_parameter": 1.49, "slope_cm-1_per_GPa": 15.5, "kinetic_energy_and_motion": "S 93%; bends B₃S₆ groups"}, {"frequency_cm-1": 286, "symmetry": "E", "allowed_in": "Raman and infrared", "gruneisen_parameter": 1.56, "slope_cm-1_per_GPa": 16.5, "kinetic_energy_and_motion": "S 94%; bends B₃S₆ groups"}, {"frequency_cm-1": 311, "symmetry": "A1", "allowed_in": "Raman and infrared", "gruneisen_parameter": 0.26, "slope_cm-1_per_GPa": 3.0, "kinetic_energy_and_motion": "S 88%; bends B₃S₆ groups"}, {"frequency_cm-1": 317, "symmetry": "A2", "allowed_in": "neither Raman nor infrared", "gruneisen_parameter": 0.22, "slope_cm-1_per_GPa": 2.6, "kinetic_energy_and_motion": "S 87%; bends B₃S₆ groups"}, {"frequency_cm-1": 326, "symmetry": "A2", "allowed_in": "neither Raman nor infrared", "gruneisen_parameter": 0.72, "slope_cm-1_per_GPa": 8.7, "kinetic_energy_and_motion": "S 91%; bends B₃S₆ groups"}, {"frequency_cm-1": 331, "symmetry": "A1", "allowed_in": "Raman and infrared", "gruneisen_parameter": 0.77, "slope_cm-1_per_GPa": 9.4, "kinetic_energy_and_motion": "S 89%; bends B₃S₆ groups"}, {"frequency_cm-1": 380, "symmetry": "A1", "allowed_in": "Raman and infrared", "gruneisen_parameter": -0.61, "slope_cm-1_per_GPa": -8.6, "kinetic_energy_and_motion": "B 82%, S 18%; bends B₃S₆ groups"}, {"frequency_cm-1": 397, "symmetry": "A2", "allowed_in": "neither Raman nor infrared", "gruneisen_parameter": -0.27, "slope_cm-1_per_GPa": -3.9, "kinetic_energy_and_motion": "B 82%, S 18%; bends B₃S₆ groups"}, {"frequency_cm-1": 409, "symmetry": "E", "allowed_in": "Raman and infrared", "gruneisen_parameter": -0.49, "slope_cm-1_per_GPa": -7.3, "kinetic_energy_and_motion": "B 92%; bends B₃S₆ groups"}, {"frequency_cm-1": 421, "symmetry": "E", "allowed_in": "Raman and infrared", "gruneisen_parameter": -0.32, "slope_cm-1_per_GPa": -4.9, "kinetic_energy_and_motion": "B 92%; bends B₃S₆ groups"}, {"frequency_cm-1": 430, "symmetry": "A2", "allowed_in": "neither Raman nor infrared", "gruneisen_parameter": 0.06, "slope_cm-1_per_GPa": 1.0, "kinetic_energy_and_motion": "S 99%; stretches B–S symmetrically"}, {"frequency_cm-1": 431, "symmetry": "A1", "allowed_in": "Raman and infrared", "gruneisen_parameter": 0.1, "slope_cm-1_per_GPa": 1.6, "kinetic_energy_and_motion": "S 100%; stretches B–S symmetrically"}, {"frequency_cm-1": 479, "symmetry": "E", "allowed_in": "Raman and infrared", "gruneisen_parameter": 0.15, "slope_cm-1_per_GPa": 2.7, "kinetic_energy_and_motion": "S 99%; stretches B–S"}, {"frequency_cm-1": 481, "symmetry": "E", "allowed_in": "Raman and infrared", "gruneisen_parameter": 0.15, "slope_cm-1_per_GPa": 2.7, "kinetic_energy_and_motion": "S 99%; stretches B–S"}, {"frequency_cm-1": 838, "symmetry": "E", "allowed_in": "Raman and infrared", "gruneisen_parameter": 0.25, "slope_cm-1_per_GPa": 7.7, "kinetic_energy_and_motion": "B 83%, S 17%; stretches B–S"}, {"frequency_cm-1": 844, "symmetry": "A1", "allowed_in": "Raman and infrared", "gruneisen_parameter": 0.28, "slope_cm-1_per_GPa": 8.8, "kinetic_energy_and_motion": "B 79%, S 21%; stretches B–S antisymmetrically"}, {"frequency_cm-1": 845, "symmetry": "A2", "allowed_in": "neither Raman nor infrared", "gruneisen_parameter": 0.28, "slope_cm-1_per_GPa": 8.6, "kinetic_energy_and_motion": "B 79%, S 21%; stretches B–S antisymmetrically"}, {"frequency_cm-1": 854, "symmetry": "E", "allowed_in": "Raman and infrared", "gruneisen_parameter": 0.23, "slope_cm-1_per_GPa": 7.3, "kinetic_energy_and_motion": "B 83%, S 17%; stretches B–S"}, {"frequency_cm-1": 909, "symmetry": "A2", "allowed_in": "neither Raman nor infrared", "gruneisen_parameter": 0.21, "slope_cm-1_per_GPa": 7.2, "kinetic_energy_and_motion": "B 88%; stretches B–S"}, {"frequency_cm-1": 912, "symmetry": "A1", "allowed_in": "Raman and infrared", "gruneisen_parameter": 0.21, "slope_cm-1_per_GPa": 7.0, "kinetic_energy_and_motion": "B 88%; stretches B–S"}, {"frequency_cm-1": 946, "symmetry": "E", "allowed_in": "Raman and infrared", "gruneisen_parameter": 0.15, "slope_cm-1_per_GPa": 5.4, "kinetic_energy_and_motion": "B 86%; stretches B–S"}, {"frequency_cm-1": 961, "symmetry": "E", "allowed_in": "Raman and infrared", "gruneisen_parameter": 0.2, "slope_cm-1_per_GPa": 6.9, "kinetic_energy_and_motion": "B 86%; stretches B–S"}], "bulk_modulus_GPa": 27, "percent_change_of_axes_for_1_percent_of_volume": {"a": 0.01, "c": 0.98}}, "structure": {"cell": {"a": 15.517, "c": 7.322}, "sites": [["Ag", "18b", 0.0131, 0.4686, 0], ["B", "18b", 0.021, 0.1208, 0.6265], ["S", "18b", 0.0429, 0.2461, 0.6417], ["S", "18b", 0.131, 0.0229, 0.1217]], "relaxed_in": "r²SCAN", "starting_structure": "a guess, made by putting other elements into another crystal's structure, and relaxing or resizing it with learned potentials"}, "ground_state": {"method": "r²SCAN", "program": "dft", "energy_above_hull_meV_per_atom": 0, "magnetic_order": "none"}, "notes_on_the_results": {"notes": ["A separate calculation of its harmonic spectrum, by frozen waves, found no imaginary mode at its own wavevectors.", "The remaining notes are on the crystal's structure and ground state.", "Only estimates put some other structures of this formula higher, so one may still be lower. They rest partly on stored DFT results in the DFT code's r²SCAN+rVV10, shifted by a fit to the scale of the DFT code's r²SCAN, and partly on a structure that a learned potential relaxed, and DFT didn't."]}, "run_times": {"this_property": ["r²SCAN relaxation in a fixed cell, 7 runs (24 atoms, 80 k-points): from 13 s (1 step) to 35 s (5 steps) on 16 vCPUs (AMD EPYC), summing to 2.6 min.", "r²SCAN DFPT Γ-point phonons with their ground state, 3 runs (24 atoms, 32 k-points): 40 s to 2.4 min each on 16 vCPUs, summing to 4.5 min.", "Together these used 1.9 vCPU-hours."]}}